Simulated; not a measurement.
{"formula": "MoSi2", "space_group": "P6_222", "property": "point defect", "of": {"defect": "Ga on Si's site"}, "method": {"name": "HSE06 supercell at one k-point, with the atoms relaxed from where r²SCAN left them after a search in PBEsol, and corrected for its size, with r²SCAN's changes of energy in a larger supercell of 162 atoms", "program": "VASP 6.6.1, with our DFT code for the band gap and the permittivities, and pydefect 0.10.1 for the correction", "known_error": "Only two deep acceptors' levels were checked, which were 0.06 and 0.13 eV deeper than measured; those tests had no larger supercell and no relaxation in the hybrid."}, "notes": ["Charges from +1 to −1 were calculated, in a supercell of 72 atoms whose images lie 10.3 Å apart. There, at one mean-value k-point, away from Γ, VASP relaxed eight defect structures with PBEsol, and then, with r²SCAN, the best at each charge that the defect held. A relaxation stops, often at its first step in the second functional, once it is predicted to gain under 4 meV more in the first or 8 meV in the second, and that gain is counted. One that runs out of steps may have up to 50 meV left. The size correction (after Kumagai and Oba) uses a static permittivity of 47 to 55 by axis.", "Only the nearest neighbours are listed, so longer bonds may be left out.", "A shallow level's depth isn't the hybrid's own, since the model takes its mass and permittivity from the study in r²SCAN.", "The remaining notes are on the crystal's structure and ground state.", "A real form can lie above another if it is made at high pressure or temperature. DFT can also misrank two forms, as r²SCAN puts rutile above anatase, and hcp Co above bcc.", "In an intermetallic compound, boride, carbide or silicide of a transition metal, the gap in r²SCAN can be too wide as well as too narrow."], "caution": "Some of these results are doubtful; see the notes after them.", "values": {"host_band_gap_eV": 0.54, "stable_charges": [0, -1], "transition_levels": [{"charges": "0/-1", "above_valence_band_eV": 0.0, "below_conduction_band_eV": 0.54, "kind": "shallow acceptor"}]}, "structure": {"cell": {"a": 4.584, "c": 6.576}, "sites": [["Mo", "3c", 0.5, 0, 0], ["Si", "6i", 0.1639, 0.3278, 0]], "relaxed_in": "r²SCAN", "starting_structure": "a calculated one from the Materials Project"}, "ground_state": {"method": "r²SCAN", "program": "our DFT code", "energy_above_hull_meV_per_atom": 30, "magnetic_order": "none"}, "notes_on_the_results": {"notes": ["VASP then relaxed the perfect cell and two of the defect's structures in HSE06, on the same lattice. The perfect cell's atoms hardly moved. The valence-band top is the perfect cell's highest level, moved by r²SCAN's step from its k-point to the true top, and the gap of 0.5 eV is HSE06's by our DFT code.", "With r²SCAN, VASP also relaxed the states that are stable or nearly so in a larger supercell, of 162 atoms whose images lie 13.2 Å apart, and corrected them likewise. That changed their energies by +0.01 eV at −1. HSE06 wasn't run in that cell, and its energies at those charges are given the same changes.", "As the Fermi level rises through the gap, the defect's charge goes from 0 to −1. (0/−1) is shallow: no deeper state of its hole was found, and a hydrogen-like model with a calculated band mass of 0.49 free-electron masses binds it by under 0.01 eV. No positive state was found to be stable in the gap.", "Counting from the valence-band top, the study from r²SCAN's energies, in the same gap, has (0/−1) shallow, under 0.01 eV from the valence-band top by a hydrogen-like model.", "At a charge of −1, it has 5 Si at 2.56 to 2.67 Å and 5 Mo at 2.60 to 2.71 Å, where Si had 5 Si at 2.55 to 2.67 Å and 5 Mo at 2.57 to 2.67 Å.", "In HSE06 some of the charge is in a band at a charge of 0, so that state is left out.", "The defect's own relaxation in HSE06 gained 0.00 eV at −1.", "These further numbers aren't settled. A state at a charge of 0 isn't counted, since some of the charge is in a band. If it is counted, then by HSE06's own states, at 0 and −1, (0/−1) lies 0.13 eV inside the valence band. The energy of so spread a hole depends on the cell. At its one k-point, the perfect crystal's highest filled level lies 0.34 eV below the valence-band top, and the hole gains up to 0.14 eV by exchange with itself.", "The remaining notes are on the crystal's structure and ground state.", "The crystal lies 30 meV per atom above another structure of this formula, a measured one (COD 1010282) in space group I4/mmm."]}, "run_times": {"this_property": ["Our DFT code, r²SCAN single point (9 atoms, 100 k-points): 3 s on 4 vCPUs (Intel Xeon 6975P-C).", "Our DFT code, HSE06 single point with band energies (9 atoms, 144 k-points, bands at 1 k-point): 24 s on 16 vCPUs (AMD EPYC).", "Our DFT code, r²SCAN single point with band energies (9 atoms, 245 k-points, bands at 4 k-points): 6 s on 4 vCPUs (AMD EPYC).", "Our DFT code, r²SCAN DFPT Γ-point phonons, permittivity and Born charges with their ground state (9 atoms, 384 k-points, 1,152-point k-mesh for the density and further k-points of its own for the field's response): 2.8 min on 4 vCPUs (Intel Xeon Platinum 8488C).", "pydefect, finite-size charge corrections, 9 runs: 1 to 3 s each on 4 vCPUs (AMD EPYC), summing to 18 s.", "Its runs, timed or not, include those on the perfect crystal, and the semilocal search for the defect's structures."]}}